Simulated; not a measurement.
{"series": "Steps on Pt(111)", "what_changes": "the step's direction", "about": "These values are gathered from the members' own records, and the series may have further members that aren't given here. A pair of members is compared in the methods that have both. The methods disagree on it if two put it in opposite orders, each by more than any stated margin, and it's otherwise too close to tell if one is within that margin. Signs are counted likewise. A percentage is null where the mean size is within the margin. Agreement between methods doesn't show that they're right.", "quantities": [{"quantity": "the step's energy with the widest terraces calculated, in meV/Å", "methods_and_checks": ["Single points in VASP on PBEsol's structures, each stretched to the method's own bulk lattice, at 0 K and with no reconstruction. The slabs are about 18 Å thick, with 0.3 eV of smearing. The method missed our check against eight measured ratios of step energies, with a median error of 14% in r²SCAN+rVV10."], "members": [{"member": "the A step (close-packed, with a square microfacet)", "note": "Of the (335) face: In r²SCAN+rVV10, spin lowers the thinner slab by 3 meV for each period of step, so that method's values, which are without spin, aren't of its lowest state. The other methods weren't tried with spin. Of the (557) face: In r²SCAN+rVV10, spin lowers the thinner slab by 6 meV for each period of step, so that method's values, which are without spin, aren't of its lowest state. The other methods weren't tried with spin. Of the (775) face: In r²SCAN+rVV10, spin lowers the thinner slab by 16 meV for each period of step, so that method's values, which are without spin, aren't of its lowest state. The other methods weren't tried with spin. Of the (465) face: In r²SCAN+rVV10, spin lowers the thinner slab by 10 meV for each period of step, so that method's values, which are without spin, aren't of its lowest state. The other methods weren't tried with spin.", "r²SCAN+rVV10": 126.2, "PBEsol": 133.0, "RPBE": 89.0, "LDA": 142.0}, {"member": "the B step (close-packed, with a triangular microfacet)", "note": "Of the (335) face: In r²SCAN+rVV10, spin lowers the thinner slab by 3 meV for each period of step, so that method's values, which are without spin, aren't of its lowest state. The other methods weren't tried with spin. Of the (557) face: In r²SCAN+rVV10, spin lowers the thinner slab by 6 meV for each period of step, so that method's values, which are without spin, aren't of its lowest state. The other methods weren't tried with spin. Of the (775) face: In r²SCAN+rVV10, spin lowers the thinner slab by 16 meV for each period of step, so that method's values, which are without spin, aren't of its lowest state. The other methods weren't tried with spin. Of the (465) face: In r²SCAN+rVV10, spin lowers the thinner slab by 10 meV for each period of step, so that method's values, which are without spin, aren't of its lowest state. The other methods weren't tried with spin.", "r²SCAN+rVV10": 89.3, "PBEsol": 100.7, "RPBE": 54.8, "LDA": 110.6}, {"member": "the open step along [11-2]", "note": "Of the (335) face: In r²SCAN+rVV10, spin lowers the thinner slab by 3 meV for each period of step, so that method's values, which are without spin, aren't of its lowest state. The other methods weren't tried with spin. Of the (557) face: In r²SCAN+rVV10, spin lowers the thinner slab by 6 meV for each period of step, so that method's values, which are without spin, aren't of its lowest state. The other methods weren't tried with spin. Of the (775) face: In r²SCAN+rVV10, spin lowers the thinner slab by 16 meV for each period of step, so that method's values, which are without spin, aren't of its lowest state. The other methods weren't tried with spin. Of the (465) face: In r²SCAN+rVV10, spin lowers the thinner slab by 10 meV for each period of step, so that method's values, which are without spin, aren't of its lowest state. The other methods weren't tried with spin.", "r²SCAN+rVV10": 135.0, "PBEsol": 147.5, "RPBE": 96.3, "LDA": 158.2}], "agreement": {"margin": 3.0, "all methods": {"on_each_member's_sign": {"agree": 3, "disagree": 0}, "on_each_pair's_order": {"agree": 3, "disagree": 0}}, "PBEsol against r²SCAN+rVV10": {"on_each_member's_sign": {"agree": 3, "disagree": 0}, "on_each_pair's_order": {"agree": 3, "disagree": 0}, "mean_difference": 10.2, "mean_absolute_difference_as_percent_of_the_mean_size": 8.8, "mean_absolute_difference_in_changes_between_members_as_percent_of_their_mean_size": 12.5}, "RPBE against r²SCAN+rVV10": {"on_each_member's_sign": {"agree": 3, "disagree": 0}, "on_each_pair's_order": {"agree": 3, "disagree": 0}, "mean_difference": -36.8, "mean_absolute_difference_as_percent_of_the_mean_size": 31.5, "mean_absolute_difference_in_changes_between_members_as_percent_of_their_mean_size": 9.2}, "LDA against r²SCAN+rVV10": {"on_each_member's_sign": {"agree": 3, "disagree": 0}, "on_each_pair's_order": {"agree": 3, "disagree": 0}, "mean_difference": 20.1, "mean_absolute_difference_as_percent_of_the_mean_size": 17.2, "mean_absolute_difference_in_changes_between_members_as_percent_of_their_mean_size": 16.2}}}]}